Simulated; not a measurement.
{"formula": "BaSc2F8", "space_group": "C2/m", "property": "Seebeck coefficient against doping and temperature", "of": {"carriers": "holes"}, "method": {"name": "Boltzmann equation at a constant relaxation time, on HSE06's bands with spin–orbit coupling, as our own script fitted them to its levels and r²SCAN's", "program": "The DFT code and BoltzTraP2 26.3.1", "known_error": "In our only tests with gaps over 1 eV in r²SCAN, on three oxides and TiCoSb, whose gaps reach 2.2 eV, it fell short of all 14 measured coefficients, typically by a third."}, "notes": ["BoltzTraP2 interpolated the bands from 164 k-points that symmetry leaves distinct, and misses further points near the edges by about 1 meV.", "Each mass is that of one parabolic band with as many holes and the same conductivity or Seebeck coefficient.", "The values without an axis are for grains of all orientations side by side. In so low a symmetry the axes are the conductivity's principal ones, which are found anew at each doping and temperature.", "While one sign of carrier conducts, the coefficient depends on how the relaxation time changes with energy, and not on its length. The second set of values has scattering in proportion to the density of states, which in doped crystals missed measurements by more, nearly always falling short, and sometimes had the wrong sign.", "Doping only moves the Fermi level in the static crystal's bands, which is crude at 10²¹ per cm³. Phonon drag and polarons are left out, and whether the crystal can be so doped or so heated isn't calculated.", "The remaining notes are on the crystal's structure and ground state.", "The gap of a halide in r²SCAN is typically 25 to 35% too narrow, by our tests."], "caution": "Some of these results are doubtful; see the notes after them.", "structure": {"cell": {"a": 6.61, "b": 10.093, "c": 4.097, "beta": 98.14}, "sites": [["Ba", "2a", 0, 0, 0], ["Sc", "4h", 0, 0.3265, 0.5], ["F", "4g", 0, 0.2697, 0], ["F", "4i", 0.4043, 0, 0.2348], ["F", "8j", 0.1893, 0.1429, 0.5566]], "relaxed_in": "r²SCAN", "starting_structure": "a calculated one from the Alexandria database"}, "values": {"net_doping_per_cm3": [1e+18, 1e+19, 1e+20, 1e+21], "seebeck_coefficient_microvolt_per_K": {"300 K": [824, 625, 427, 227], "600 K": [836, 638, 439, 236], "900 K": [848, 650, 452, 250]}, "seebeck_coefficient_with_scattering_by_density_of_states_microvolt_per_K": {"300 K": [790, 592, 395, 209], "600 K": [841, 642, 444, 244], "900 K": [863, 665, 466, 266]}, "seebeck_coefficient_by_axis_microvolt_per_K": {"best conducting": {"300 K": [822, 624, 425, 224], "600 K": [836, 638, 439, 237], "900 K": [857, 659, 460, 260]}, "second": {"300 K": [816, 618, 420, 222], "600 K": [832, 634, 435, 232], "900 K": [840, 642, 443, 241]}, "third": {"300 K": [836, 637, 439, 237], "600 K": [841, 642, 444, 240], "900 K": [846, 648, 450, 247]}}, "conductivity_over_relaxation_time_1e18_per_ohm_m_s": {"300 K": [0.0019, 0.019, 0.19, 1.8], "600 K": [0.0013, 0.013, 0.13, 1.2], "900 K": [0.00095, 0.0095, 0.095, 0.91]}, "conductivity_over_relaxation_time_by_axis_1e18_per_ohm_m_s": {"best conducting": {"300 K": [0.0022, 0.022, 0.22, 2.1], "600 K": [0.0015, 0.015, 0.15, 1.4], "900 K": [0.0011, 0.011, 0.11, 1.1]}, "second": {"300 K": [0.002, 0.02, 0.2, 1.9], "600 K": [0.0013, 0.013, 0.13, 1.2], "900 K": [0.00095, 0.0095, 0.095, 0.9]}, "third": {"300 K": [0.0014, 0.014, 0.14, 1.4], "600 K": [0.001, 0.01, 0.1, 0.98], "900 K": [0.00077, 0.0077, 0.077, 0.74]}}, "fermi_level_below_the_valence_band_top_eV": {"300 K": [-0.19, -0.13, -0.07, -0.01], "600 K": [-0.43, -0.31, -0.19, -0.07], "900 K": [-0.67, -0.5, -0.32, -0.13]}, "conductivity_mass_in_electron_masses": {"300 K": [15, 15, 15, 16], "600 K": [22, 22, 22, 23], "900 K": [30, 30, 30, 31]}, "seebeck_mass_in_electron_masses": {"300 K": [13, 13, 13, 12], "600 K": [7.1, 7.1, 7.1, 6.5], "900 K": [5.2, 5.2, 5.2, 4.9]}, "highest_power_factor_over_relaxation_time_1e10_W_per_m_K2_s": {"300 K": 9.3, "600 K": 6.7, "900 K": 5.7}, "doping_at_that_power_factor_per_cm3": {"300 K": 1e+21, "600 K": 1e+21, "900 K": 1e+21}, "seebeck_coefficient_at_that_power_factor_microvolt_per_K": {"300 K": 227, "600 K": 236, "900 K": 250}, "gap_of_these_bands_eV": 8.03}, "ground_state": {"method": "r²SCAN", "program": "dft", "energy_above_hull_meV_per_atom": 16, "magnetic_order": "none"}, "notes_on_the_results": {"notes": ["The holes are so heavy that they may hop rather than move in bands, which the calculation assumes.", "The bands are r²SCAN's, corrected by a fit to HSE06's own levels at 55 k-points. Near the edges the fit misses a point that is left out of it by about 3 meV, on average.", "The bands have a gap of 8.03 eV, against a gap of 6.20 eV in r²SCAN with spin–orbit coupling.", "Within 0.3 eV of their top, the valence bands have maxima at the zone-boundary point k = (0, 1, 0) (one valley). Here k is in the reciprocal axes of the conventional cell. Valleys with a barrier of under 15 meV between them count as one.", "The highest power factor is sought among the dopings of 10¹⁷ to 10²¹ per cm³ that give the coefficient the carriers' own sign, and leave the Fermi level within 0.5 eV of the gap. At 300, 600 and 900 K it is still rising at one of those limits."]}, "run_times": {"this_property": ["r²SCAN+SOC single point with band energies, 4 runs (11 atoms, 80 k-points): from 9 s (bands at 12 k-points) to 21 s (bands at 32 k-points) on 16 vCPUs (AMD EPYC), summing to 69 s.", "Gaussian-process model of a hybrid's correction to the bands, 3 runs: 1 to 2 s each on 4 vCPUs, summing to 4 s.", "HSE06+SOC single point with band energies, 2 runs (11 atoms, 30 k-points, light settings): 58 s (bands at 24 k-points) and 60 s (bands at 19 k-points) on 16 vCPUs (AMD EPYC).", "BoltzTraP2, band interpolation and Boltzmann transport (11 atoms, 16 bands, 164 irreducible k-points): 6 s on 4 vCPUs (AMD EPYC).", "BoltzTraP2, band interpolation and search for valleys (11 atoms, 16 bands, 164 irreducible k-points): 2 s on 4 vCPUs (AMD EPYC).", "Together these used 51 vCPU-minutes."]}}